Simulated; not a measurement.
{"formula": "CdSnSbAs", "space_group": "Cc", "property": "Mössbauer parameters", "of": {"nucleus": "119Sn"}, "method": {"name": "r²SCAN+rVV10", "program": "dft", "known_error": "In our tests its isomer shifts missed 27 measured ones by 0.12 mm/s on average, and its splittings were typically a quarter off, and too large for tin(II)."}, "notes": ["The parameters are for atoms at rest. The splitting has the sign of eQVzz, for the excited nucleus's tabulated quadrupole moment Q of −132 mb (Stone, IAEA, INDC(NDS)-0833, 2021).", "The isomer shift is against CaSnO₃ or SnO₂, from the density at the nucleus by a straight line that is fitted to measured shifts. How well it ranks similar crystals hasn't been tested.", "Spin–orbit coupling is left out, which can move the gradients at and beside Sn and Sb. In our tests it moved some heavy elements' by next to nothing, and Bi's in Bi₂Se₃ by over half.", "Where the asymmetry is near 1, the signs and Vzz's axis say little."], "caution": "The crystal's structure or ground state is in some doubt; see the notes after the results.", "structure": {"cell": {"a": 8.956, "b": 8.956, "c": 7.596, "beta": 125.35}, "sites": [["Cd", "4a", 0, 0.1384, 0], ["Sn", "4a", 0.0236, 0.3848, 0.5], ["Sb", "4a", 0.1387, 0.1235, 0.7504], ["As", "4a", 0.1379, 0.3772, 0.2497]], "relaxed_in": "r²SCAN+rVV10", "starting_structure": "a calculated one from the Open Quantum Materials Database"}, "values": {"sites": {"Sn": {"isomer_shift_mm_per_s": 1.9, "quadrupole_splitting_mm_per_s": 0.09, "Vzz_1e21_V_per_m2": -0.98, "asymmetry": 0.84, "Vzz_axis": "at 76° to its shortest bond (to As)"}}}, "ground_state": {"method": "r²SCAN+rVV10", "program": "dft", "energy_above_hull_meV_per_atom": 10, "magnetic_order": "none"}, "notes_on_the_results": {"notes": ["By Löwdin's projections, Sn's valence shell holds 1.36 s and 2.30 p electrons, of which the p orbital along the axis of Vzz holds 0.80 electrons, and the two across it 0.75 each on average. These counts move charge from anions to cations, so they compare only between sites with like neighbours, and to about 0.03 electron. So small an imbalance says little about the gradient. In a few test crystals an s electron was worth about +3.6 mm/s of shift, and a p electron −0.4.", "The remaining notes are on the crystal's structure and ground state.", "The ground state's bands, in r²SCAN+rVV10, touch or overlap only slightly, and that functional can close a real gap."]}, "run_times": {"this_property": ["r²SCAN+rVV10 single point with electric field gradients (8 atoms, 147 k-points): 22 s on 4 vCPUs (AMD EPYC).", "r²SCAN+rVV10 single point (8 atoms, 147 k-points): 31 s on 4 vCPUs (AMD EPYC).", "Together these used 3.5 vCPU-minutes."]}}